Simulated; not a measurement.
{"material": "TiN on F-terminated diamond(110)", "family": "contacts to diamond", "design": {"semiconductor": "diamond", "face": "(110)", "contact": "TiN", "termination": "F"}, "name": "TiN on F-terminated diamond(110)", "semiconductor": "diamond", "semiconductor_face": "(110)", "contact": "TiN", "contact_structure": "rock salt", "contact_space_group": "Fm-3m", "spin": "none, so any magnetic order is left out", "terminating_element": "F", "segregated_element": null, "method": "Periodic cells of alternating semiconductor and contact, each with two interfaces and its own orientation of the contact, which takes the strain. The learned potential PET-MAD chose each cell's endings and arrangement. Our DFT code then relaxed all but the semiconductor's middle in r²SCAN (PAW, 480 eV). A barrier joins r²SCAN's Fermi level to the bulk's HSE06 band edges through the electrostatic potential in that middle, with spin–orbit coupling in the valence edge. It and the interface energy are means of the cell's two interfaces. The interface energy is against the bulk semiconductor and the strained contact, whose strain energy is the learned potential's, at the chemical potentials given, which are in the middle of any range that is left free, and against the pure element for any added atoms. That with no reservoir has each cell at the potentials that favour it least, of those that the two crystals allow. A relaxation has settled once its forces are under 0.12 eV/Å and the next step promises under 0.03 eV, or once they are under 0.35 eV/Å and two steps have gained under 0.03 eV.", "check_against_measurements": {"summary": "This method failed its comparison with measurements on such contacts. Against published hole barriers of 38 contacts on bare or terminated diamond, it was 0.62 eV off (root mean square), and 0.31 eV too high on average. The difference between two contacts or terminations was 0.66 eV off, which ties with the 0.67 eV of predicting none. Compounds and interface energies are unchecked. That comparison came before terminated faces were made to keep their order, and a rerun of most of those cases was no better. The calculated gap is 5.30 eV, against a measured 5.47 (as quoted by Baumann and Nemanich, Journal of Applied Physics 83, 2072, 1998). So these values are this method's, and aren't known to be a real contact's.", "properties": {}}, "notes": ["the interface energy includes the added atoms' binding, against their own gas or crystal, so it can be negative", "every interface is clean and at 0 K; the search lets the outer 3 to 4 Å of each crystal mix, which for a reactive metal can take up most or all of the contact, as that may be only 11 Å thick", "the search is short and can miss the lowest arrangement, and the barriers have no image lowering or band bending", "the k-mesh is shifted to leave out the zone's centre, so states at a band's very edge aren't sampled; a negative barrier means that the Fermi level lies in the band, and its size is rough", "VASP supplied the band edges' small steps from the k-mesh to the true extrema, and the spin–orbit shift", "each face has one terminating atom for each of its outer atoms, and the search favoured arrangements that keep that layer on it under the contact"], "caution": "Some of these results are doubtful; see the notes after them.", "electron_barrier_eV": 0.25, "hole_barrier_eV": 5.04, "hse06_band_gap_eV": 5.3, "interface_energy_J_per_m2": -3.24, "interface_energy_with_no_reservoir_J_per_m2": -3.24, "values_are": "means over the cells", "cells_without_a_result": 0, "barrier_standard_error_eV": 0.16, "barrier_standard_error_is": "from the 0.23 eV by which such a contact's cells usually scatter", "chemical_potentials_against_the_elements_eV": {"C": 0.0, "Ti": -1.95, "N": -1.95}, "cells": [{"contact_face": "(100)", "contact_strains_percent": [3.0, -2.9], "area_angstrom2": 53.8, "formula": "C180F24N42Ti42", "electron_barrier_eV": 0.25, "hole_barrier_eV": 5.04, "interface_energy_J_per_m2": -3.18, "k_mesh": [4, 4, 1], "largest_force_eV_per_angstrom": 0.399, "relaxation_settled": false, "thickest_mixed_layer_angstrom": 0.0, "contact_atoms": 84, "contact_atoms_over_3.6_angstrom_from_the_semiconductors": 84, "structure_from_the_learned_potential": {"lattice_angstrom": [[5.035, 3.561, 0.0], [-5.035, 7.121, 0.0], [-0.224, -1.849, 38.058]], "species": ["N", "N", "N", "N", "N", "N", "Ti", "Ti", "Ti", "Ti", "Ti", "Ti", "Ti", "Ti", "Ti", "Ti", "Ti", "Ti", "N", "N", "N", "N", "N", "N", "F", "F", "F", "F", "F", "F", "F", "F", "F", "F", "F", "F", "C", "C", "C", "C", "C", "C", "C", "C", "C", "C", "C", "C", "C", "C", "C", "C", "C", "C", "C", "C", "C", "C", "C", "C", "C", "C", "C", "C", "C", "C", "C", "C", "C", "C", "C", "C", "C", "C", "C", "C", "C", "C", "C", "C", "C", "C", "C", "C", "C", "C", "C", "C", "C", "C", "C", "C", "C", "C", "C", "C", "C", "C", "C", "C", "C", "C", "C", "C", "C", "C", "C", "C", "C", "C", "C", "C", "C", "C", "C", "C", "C", "C", "C", "C", "C", "C", "C", "C", "C", "C", "C", "C", "C", "C", "C", "C", "C", "C", "C", "C", "C", "C", "C", "C", "C", "C", "C", "C", "C", "C", "C", "C", "C", "C", "C", "C", "C", "C", "C", "C", "C", "C", "C", "C", "C", "C", "C", "C", "C", "C", "C", "C", "C", "C", "C", "C", "C", "C", "C", "C", "C", "C", "C", "C", "C", "C", "C", "C", "C", "C", "C", "C", "C", "C", "C", "C", "C", "C", "C", "C", "C", "C", "C", "C", "C", "C", "C", "C", "C", "C", "C", "C", "C", "C", "C", "C", "C", "C", "C", "C", "F", "F", "F", "F", "F", "F", "F", "F", "F", "F", "F", "F", "N", "N", "N", "N", "N", "N", "Ti", "Ti", "Ti", "Ti", "Ti", "Ti", "Ti", "Ti", "Ti", "Ti", "Ti", "Ti", "N", "N", "N", "N", "N", "N", "N", "N", "N", "N", "N", "N", "Ti", "Ti", "Ti", "Ti", "Ti", "Ti", "N", "N", "N", "N", "N", "N", "Ti", "Ti", "Ti", "Ti", "Ti", "Ti", "N", "N", "N", "N", "N", "N", "Ti", "Ti", "Ti", "Ti", "Ti", "Ti"], "cartesian_positions_angstrom": [[-0.279, 8.792, -14.139], [0.561, 2.265, -14.14], [1.401, 6.42, -14.138], [-1.118, 4.639, -14.137], [3.079, 4.045, -14.136], [-2.794, 7.013, -14.136], [0.978, 4.344, -14.173], [-0.699, 6.714, -14.172], [2.657, 1.969, -14.172], [-3.216, 4.939, -14.171], [-1.538, 2.563, -14.171], [0.143, 0.188, -14.172], [-0.28, 8.791, -12.141], [1.401, 6.419, -12.14], [0.56, 2.266, -12.145], [3.08, 4.042, -12.133], [-1.121, 4.636, -12.131], [-2.792, 7.015, -12.13], [0.144, 0.192, -12.049], [0.982, 4.342, -12.048], [-3.211, 4.939, -12.044], [-0.697, 6.717, -12.043], [-1.534, 2.563, -12.045], [2.661, 1.971, -12.043], [-1.256, 4.919, -9.407], [-1.257, 8.487, -9.379], [-2.522, 6.622, -9.381], [1.253, 1.349, -9.38], [-0.002, 3.078, -9.379], [3.778, 4.933, -9.378], [-0.016, 10.196, -9.356], [1.261, 4.925, -9.366], [2.537, 3.066, -9.369], [0.016, 6.625, -9.355], [1.265, 8.49, -9.362], [2.514, 6.644, -9.375], [-1.26, 7.982, -8.119], [-2.52, 7.149, -8.119], [-1.257, 4.423, -8.127], [0.0, 3.588, -8.119], [-0.003, 0.026, -8.105], [-3.779, 7.973, -8.115], [3.774, 4.417, -8.113], [0.004, 7.152, -8.103], [1.263, 4.419, -8.108], [2.52, 3.581, -8.107], [-2.517, 3.588, -8.113], [1.262, 7.985, -8.105], [-2.512, 6.214, -6.922], [-1.256, 8.914, -6.92], [0.002, 6.218, -6.914], [0.0, 2.655, -6.923], [-1.26, 1.794, -6.922], [-1.256, 5.352, -6.924], [1.26, 5.354, -6.917], [2.519, 6.214, -6.92], [2.516, 2.654, -6.914], [1.258, 1.79, -6.92], [0.002, 9.779, -6.908], [-3.773, 5.356, -6.916], [-2.52, 7.123, -5.662], [-3.777, 8.011, -5.66], [-1.261, 8.008, -5.66], [3.774, 4.453, -5.661], [-0.003, 7.12, -5.657], [-1.257, 4.449, -5.664], [1.259, 8.013, -5.66], [-5.038, 7.13, -5.656], [-0.0, 3.559, -5.666], [2.516, 3.557, -5.658], [1.257, 4.452, -5.66], [-2.517, 3.559, -5.664], [3.777, 5.34, -4.402], [-1.259, 8.903, -4.408], [-2.52, 6.234, -4.407], [2.518, 2.671, -4.4], [1.26, 1.781, -4.407], [-3.778, 5.343, -4.406], [-0.002, 6.231, -4.402], [2.519, 6.232, -4.406], [-0.0, 2.671, -4.41], [-0.001, 9.792, -4.402], [-1.262, 5.343, -4.408], [1.258, 5.344, -4.401], [-2.518, 7.121, -3.147], [1.259, 8.011, -3.147], [2.518, 3.561, -3.147], [-3.777, 8.011, -3.147], [0.0, 3.561, -3.147], [3.777, 4.451, -3.147], [0.0, 7.121, -3.147], [-1.259, 4.451, -3.147], [0.0, 0.0, -3.147], [-1.259, 8.011, -3.147], [-2.518, 3.561, -3.147], [1.259, 4.451, -3.147], [-1.259, 8.902, -1.888], [-2.518, 6.231, -1.888], [3.777, 5.341, -1.888], [2.518, 2.67, -1.888], [1.259, 5.341, -1.888], [0.0, 2.67, -1.888], [-3.777, 5.341, -1.888], [0.0, 6.231, -1.888], [1.259, 1.78, -1.888], [0.0, 9.792, -1.888], [-1.259, 5.341, -1.888], [2.518, 6.231, -1.888], [0.0, 0.0, -0.629], [-1.259, 8.011, -0.629], [0.0, 3.561, -0.629], [3.777, 4.451, -0.629], [-2.518, 3.561, -0.629], [1.259, 4.451, -0.629], [-2.518, 7.121, -0.629], [1.259, 8.011, -0.629], [2.518, 3.561, -0.629], [1.259, 0.89, -0.629], [0.0, 7.121, -0.629], [-1.259, 4.451, -0.629], [1.259, 1.78, 0.629], [0.0, 9.792, 0.629], [1.259, 5.341, 0.629], [0.0, 2.67, 0.629], [-1.259, 5.341, 0.629], [2.518, 6.231, 0.629], [-1.259, 8.902, 0.629], [-2.518, 6.231, 0.629], [-1.259, 1.78, 0.629], [2.518, 2.67, 0.629], [-3.777, 5.341, 0.629], [0.0, 6.231, 0.629], [2.518, 3.561, 1.888], [1.259, 0.89, 1.888], [-2.518, 3.561, 1.888], [1.259, 4.451, 1.888], [0.0, 7.121, 1.888], [-1.259, 4.451, 1.888], [0.0, 0.0, 1.888], [-1.259, 8.011, 1.888], [0.0, 3.561, 1.888], [3.777, 4.451, 1.888], [-2.518, 7.121, 1.888], [1.259, 8.011, 1.888], [-1.259, 1.78, 3.147], [2.518, 2.67, 3.147], [-1.259, 5.341, 3.147], [2.518, 6.231, 3.147], [-3.777, 5.341, 3.147], [0.0, 6.231, 3.147], [1.259, 1.78, 3.147], [0.0, 9.792, 3.147], [1.259, 5.341, 3.147], [0.0, 2.67, 3.147], [-1.259, 8.902, 3.147], [-2.518, 6.231, 3.147], [3.775, 4.451, 4.401], [-2.52, 7.115, 4.404], [-1.262, 8.009, 4.403], [-0.002, 0.0, 4.401], [-2.518, 3.558, 4.4], [0.0, 7.124, 4.404], [-3.776, 8.006, 4.401], [-1.26, 4.446, 4.4], [2.518, 3.559, 4.403], [-0.0, 3.56, 4.402], [1.26, 8.01, 4.4], [1.26, 4.449, 4.403], [1.257, 1.782, 5.653], [-1.26, 8.902, 5.661], [2.518, 2.674, 5.661], [-2.52, 6.228, 5.659], [-1.262, 1.785, 5.654], [-1.256, 5.338, 5.654], [-0.0, 2.673, 5.652], [0.003, 9.788, 5.652], [2.515, 6.231, 5.656], [1.258, 5.339, 5.658], [1.261, 8.893, 5.66], [0.002, 6.231, 5.658], [3.774, 4.457, 6.91], [1.256, 4.452, 6.912], [0.001, 3.559, 6.91], [-3.776, 8.01, 6.909], [-2.523, 3.556, 6.913], [2.514, 3.562, 6.918], [-1.259, 8.008, 6.914], [-5.04, 7.118, 6.907], [-2.519, 7.121, 6.905], [1.26, 8.005, 6.912], [-1.262, 4.445, 6.907], [-0.001, 7.122, 6.915], [-2.518, 6.217, 8.162], [-1.262, 5.352, 8.165], [1.254, 1.792, 8.172], [-0.001, 9.776, 8.169], [1.257, 5.353, 8.18], [-1.263, 8.908, 8.175], [2.518, 2.655, 8.173], [2.517, 6.214, 8.171], [-3.78, 5.351, 8.17], [-1.259, 1.799, 8.171], [-0.001, 2.659, 8.168], [-0.003, 6.215, 8.174], [-2.524, 7.145, 9.355], [-3.779, 7.978, 9.362], [-1.263, 4.425, 9.357], [-1.265, 7.978, 9.374], [-0.006, 0.032, 9.352], [2.516, 3.579, 9.376], [-0.006, 3.592, 9.359], [3.773, 4.419, 9.365], [1.258, 4.416, 9.382], [-2.514, 3.586, 9.363], [1.262, 7.982, 9.37], [-0.002, 7.152, 9.374], [-1.255, 4.928, 10.616], [-1.258, 8.473, 10.651], [1.26, 1.36, 10.631], [-2.52, 6.625, 10.609], [2.518, 3.066, 10.639], [2.523, 6.614, 10.616], [3.783, 4.911, 10.637], [-0.005, 10.184, 10.613], [-0.008, 3.071, 10.617], [1.259, 8.484, 10.641], [1.242, 4.913, 10.668], [0.002, 6.641, 10.649], [-0.084, 9.017, 13.302], [-0.921, 4.864, 13.304], [0.757, 2.488, 13.302], [1.595, 6.642, 13.303], [3.272, 4.268, 13.308], [-2.601, 7.238, 13.306], [-0.5, 6.942, 13.393], [1.174, 4.563, 13.39], [0.334, 0.407, 13.391], [2.851, 2.191, 13.403], [-1.345, 2.784, 13.402], [-3.026, 5.154, 13.4], [-2.603, 7.233, 15.431], [0.752, 2.488, 15.43], [-0.925, 4.863, 15.431], [-0.088, 9.015, 15.432], [3.269, 4.268, 15.433], [1.592, 6.639, 15.433], [-0.503, 6.938, 15.395], [0.335, 0.41, 15.393], [1.173, 4.564, 15.395], [-1.344, 2.784, 15.397], [2.851, 2.19, 15.398], [-3.024, 5.157, 15.397], [-2.602, 7.237, 17.555], [-0.924, 4.864, 17.555], [0.755, 2.49, 17.555], [-0.084, 9.018, 17.556], [1.594, 6.644, 17.556], [3.273, 4.27, 17.556], [-0.505, 6.941, 17.515], [1.173, 4.567, 17.515], [2.852, 2.193, 17.516], [-3.023, 5.16, 17.515], [-1.345, 2.787, 17.516], [0.334, 0.413, 17.516], [-3.021, 5.162, 19.659], [-1.342, 2.788, 19.659], [0.336, 0.414, 19.658], [-0.503, 6.942, 19.658], [1.176, 4.568, 19.658], [2.854, 2.195, 19.659], [-0.924, 4.865, 19.66], [0.754, 2.492, 19.66], [-2.603, 7.239, 19.66], [1.593, 6.646, 19.66], [3.272, 4.272, 19.659], [-0.085, 9.019, 19.66], [1.596, 6.647, 21.763], [3.274, 4.273, 21.763], [-0.083, 9.021, 21.763], [-0.922, 4.867, 21.763], [0.756, 2.493, 21.763], [-2.601, 7.24, 21.763], [-1.344, 2.79, 21.804], [0.335, 0.416, 21.803], [-3.022, 5.164, 21.804], [1.174, 4.57, 21.803], [2.853, 2.196, 21.803], [-0.504, 6.944, 21.804]]}, "structure_relaxed_in_r2scan": {"lattice_angstrom": [[5.035, 3.561, 0.0], [-5.035, 7.121, 0.0], [-0.204, -1.859, 39.045]], "species": ["N", "N", "N", "N", "N", "N", "Ti", "Ti", "Ti", "Ti", "Ti", "Ti", "Ti", "Ti", "Ti", "Ti", "Ti", "Ti", "N", "N", "N", "N", "N", "N", "F", "F", "F", "F", "F", "F", "F", "F", "F", "F", "F", "F", "C", "C", "C", "C", "C", "C", "C", "C", "C", "C", "C", "C", "C", "C", "C", "C", "C", "C", "C", "C", "C", "C", "C", "C", "C", "C", "C", "C", "C", "C", "C", "C", "C", "C", "C", "C", "C", "C", "C", "C", "C", "C", "C", "C", "C", "C", "C", "C", "C", "C", "C", "C", "C", "C", "C", "C", "C", "C", "C", "C", "C", "C", "C", "C", "C", "C", "C", "C", "C", "C", "C", "C", "C", "C", "C", "C", "C", "C", "C", "C", "C", "C", "C", "C", "C", "C", "C", "C", "C", "C", "C", "C", "C", "C", "C", "C", "C", "C", "C", "C", "C", "C", "C", "C", "C", "C", "C", "C", "C", "C", "C", "C", "C", "C", "C", "C", "C", "C", "C", "C", "C", "C", "C", "C", "C", "C", "C", "C", "C", "C", "C", "C", "C", "C", "C", "C", "C", "C", "C", "C", "C", "C", "C", "C", "C", "C", "C", "C", "C", "C", "C", "C", "C", "C", "C", "C", "C", "C", "C", "C", "C", "C", "C", "C", "C", "C", "C", "C", "C", "C", "C", "C", "C", "C", "C", "C", "C", "C", "C", "C", "F", "F", "F", "F", "F", "F", "F", "F", "F", "F", "F", "F", "N", "N", "N", "N", "N", "N", "Ti", "Ti", "Ti", "Ti", "Ti", "Ti", "Ti", "Ti", "Ti", "Ti", "Ti", "Ti", "N", "N", "N", "N", "N", "N", "N", "N", "N", "N", "N", "N", "Ti", "Ti", "Ti", "Ti", "Ti", "Ti", "N", "N", "N", "N", "N", "N", "Ti", "Ti", "Ti", "Ti", "Ti", "Ti", "N", "N", "N", "N", "N", "N", "Ti", "Ti", "Ti", "Ti", "Ti", "Ti"], "cartesian_positions_angstrom": [[-0.294, 8.798, -14.676], [0.545, 2.27, -14.676], [1.385, 6.425, -14.676], [-1.133, 4.644, -14.675], [3.063, 4.051, -14.674], [-2.812, 7.018, -14.675], [0.965, 4.348, -14.727], [-0.714, 6.721, -14.726], [2.644, 1.973, -14.725], [-3.23, 4.941, -14.726], [-1.553, 2.568, -14.725], [0.126, 0.193, -14.727], [-0.296, 8.797, -12.694], [1.386, 6.427, -12.694], [0.546, 2.27, -12.694], [3.063, 4.052, -12.692], [-1.131, 4.644, -12.692], [-2.812, 7.018, -12.692], [0.125, 0.193, -12.538], [0.964, 4.348, -12.538], [-3.232, 4.941, -12.535], [-0.714, 6.721, -12.535], [-1.553, 2.567, -12.532], [2.643, 1.974, -12.532], [-1.261, 4.932, -9.367], [-1.259, 8.487, -9.37], [-2.51, 6.655, -9.374], [1.256, 1.374, -9.371], [-0.008, 3.079, -9.367], [3.777, 4.928, -9.364], [-0.012, 10.201, -9.37], [1.245, 4.934, -9.366], [2.518, 3.078, -9.366], [-0.003, 6.65, -9.369], [1.256, 8.496, -9.377], [2.511, 6.647, -9.369], [-1.261, 7.987, -8.121], [-2.521, 7.15, -8.123], [-1.263, 4.427, -8.12], [-0.005, 3.587, -8.121], [-0.004, 0.022, -8.124], [-3.782, 7.986, -8.126], [3.771, 4.419, -8.119], [-0.001, 7.151, -8.123], [1.253, 4.426, -8.121], [2.51, 3.583, -8.121], [-2.525, 3.592, -8.122], [1.254, 7.994, -8.13], [-2.522, 6.22, -6.924], [-1.261, 8.914, -6.921], [-0.001, 6.221, -6.926], [-0.004, 2.656, -6.925], [-1.263, 1.792, -6.924], [-1.261, 5.357, -6.921], [1.257, 5.356, -6.925], [2.516, 6.221, -6.925], [2.515, 2.655, -6.922], [1.256, 1.792, -6.927], [-0.004, 9.778, -6.922], [-3.781, 5.355, -6.926], [-2.519, 7.123, -5.665], [-3.78, 8.011, -5.666], [-1.258, 8.011, -5.662], [3.771, 4.45, -5.666], [-0.001, 7.119, -5.665], [-1.258, 4.448, -5.667], [1.257, 8.01, -5.668], [-5.04, 7.122, -5.664], [-0.001, 3.556, -5.664], [2.512, 3.561, -5.666], [1.254, 4.452, -5.668], [-2.518, 3.562, -5.666], [3.774, 5.34, -4.408], [-1.262, 8.902, -4.405], [-2.517, 6.232, -4.406], [2.515, 2.672, -4.408], [1.257, 1.778, -4.406], [-3.776, 5.338, -4.407], [-0.002, 6.23, -4.405], [2.515, 6.234, -4.408], [-0.001, 2.669, -4.403], [0.001, 9.791, -4.406], [-1.26, 5.337, -4.408], [1.258, 5.338, -4.408], [-2.518, 7.121, -3.147], [1.259, 8.011, -3.147], [2.518, 3.561, -3.147], [-3.777, 8.011, -3.147], [0.0, 3.561, -3.147], [3.777, 4.451, -3.147], [0.0, 7.121, -3.147], [-1.259, 4.451, -3.147], [0.0, 0.0, -3.147], [-1.259, 8.011, -3.147], [-2.518, 3.561, -3.147], [1.259, 4.451, -3.147], [-1.259, 8.902, -1.888], [-2.518, 6.231, -1.888], [3.777, 5.341, -1.888], [2.518, 2.67, -1.888], [1.259, 5.341, -1.888], [0.0, 2.67, -1.888], [-3.777, 5.341, -1.888], [0.0, 6.231, -1.888], [1.259, 1.78, -1.888], [0.0, 9.792, -1.888], [-1.259, 5.341, -1.888], [2.518, 6.231, -1.888], [0.0, 0.0, -0.629], [-1.259, 8.011, -0.629], [0.0, 3.561, -0.629], [3.777, 4.451, -0.629], [-2.518, 3.561, -0.629], [1.259, 4.451, -0.629], [-2.518, 7.121, -0.629], [1.259, 8.011, -0.629], [2.518, 3.561, -0.629], [1.259, 0.89, -0.629], [0.0, 7.121, -0.629], [-1.259, 4.451, -0.629], [1.259, 1.78, 0.629], [0.0, 9.792, 0.629], [1.259, 5.341, 0.629], [0.0, 2.67, 0.629], [-1.259, 5.341, 0.629], [2.518, 6.231, 0.629], [-1.259, 8.902, 0.629], [-2.518, 6.231, 0.629], [-1.259, 1.78, 0.629], [2.518, 2.67, 0.629], [-3.777, 5.341, 0.629], [0.0, 6.231, 0.629], [2.518, 3.561, 1.888], [1.259, 0.89, 1.888], [-2.518, 3.561, 1.888], [1.259, 4.451, 1.888], [0.0, 7.121, 1.888], [-1.259, 4.451, 1.888], [0.0, 0.0, 1.888], [-1.259, 8.011, 1.888], [0.0, 3.561, 1.888], [3.777, 4.451, 1.888], [-2.518, 7.121, 1.888], [1.259, 8.011, 1.888], [-1.259, 1.78, 3.147], [2.518, 2.67, 3.147], [-1.259, 5.341, 3.147], [2.518, 6.231, 3.147], [-3.777, 5.341, 3.147], [0.0, 6.231, 3.147], [1.259, 1.78, 3.147], [0.0, 9.792, 3.147], [1.259, 5.341, 3.147], [0.0, 2.67, 3.147], [-1.259, 8.902, 3.147], [-2.518, 6.231, 3.147], [3.774, 4.448, 4.403], [-2.518, 7.121, 4.405], [-1.26, 8.01, 4.403], [-0.001, 0.002, 4.404], [-2.516, 3.562, 4.404], [-0.0, 7.122, 4.405], [-3.776, 8.011, 4.404], [-1.257, 4.45, 4.404], [2.514, 3.562, 4.403], [0.001, 3.561, 4.402], [1.26, 8.009, 4.403], [1.258, 4.451, 4.402], [1.259, 1.78, 5.664], [-1.263, 8.9, 5.661], [2.516, 2.673, 5.661], [-2.518, 6.23, 5.662], [-1.262, 1.779, 5.66], [-1.26, 5.34, 5.662], [-0.002, 2.669, 5.659], [-0.001, 9.787, 5.659], [2.517, 6.232, 5.66], [1.262, 5.339, 5.66], [1.259, 8.899, 5.661], [0.001, 6.227, 5.66], [3.775, 4.449, 6.917], [1.257, 4.449, 6.917], [0.0, 3.558, 6.918], [-3.779, 8.009, 6.921], [-2.52, 3.559, 6.918], [2.516, 3.56, 6.921], [-1.259, 8.009, 6.919], [-5.038, 7.118, 6.918], [-2.519, 7.119, 6.922], [1.255, 8.008, 6.918], [-1.259, 4.448, 6.919], [-0.002, 7.117, 6.917], [-2.52, 6.216, 8.18], [-1.262, 5.35, 8.179], [1.256, 1.793, 8.178], [-0.003, 9.777, 8.178], [1.26, 5.348, 8.179], [-1.262, 8.911, 8.178], [2.516, 2.656, 8.18], [2.517, 6.219, 8.178], [-3.778, 5.351, 8.176], [-1.261, 1.789, 8.177], [-0.003, 2.657, 8.178], [0.0, 6.211, 8.174], [-2.518, 7.14, 9.381], [-3.774, 7.983, 9.378], [-1.264, 4.423, 9.378], [-1.262, 7.982, 9.376], [0.0, 0.027, 9.376], [2.515, 3.578, 9.383], [-0.003, 3.587, 9.376], [3.771, 4.421, 9.375], [1.259, 4.42, 9.378], [-2.521, 3.582, 9.378], [1.257, 7.983, 9.377], [-0.003, 7.145, 9.37], [-1.275, 4.93, 10.623], [-1.264, 8.484, 10.624], [1.255, 1.361, 10.626], [-2.514, 6.638, 10.628], [2.52, 3.078, 10.632], [2.514, 6.651, 10.63], [3.776, 4.919, 10.622], [0.017, 10.199, 10.621], [0.002, 3.086, 10.624], [1.239, 8.491, 10.625], [1.257, 4.929, 10.624], [0.008, 6.651, 10.621], [-0.078, 9.016, 13.713], [-0.918, 4.862, 13.716], [0.762, 2.488, 13.713], [1.601, 6.642, 13.716], [3.279, 4.269, 13.72], [-2.596, 7.236, 13.72], [-0.497, 6.939, 13.872], [1.182, 4.566, 13.871], [0.342, 0.412, 13.872], [2.861, 2.192, 13.875], [-1.336, 2.787, 13.875], [-3.017, 5.157, 13.874], [-2.596, 7.236, 15.905], [0.762, 2.489, 15.903], [-0.916, 4.862, 15.904], [-0.078, 9.016, 15.903], [3.279, 4.269, 15.905], [1.6, 6.642, 15.903], [-0.498, 6.939, 15.854], [0.342, 0.412, 15.854], [1.181, 4.565, 15.854], [-1.337, 2.785, 15.856], [2.86, 2.192, 15.856], [-3.015, 5.159, 15.855], [-2.596, 7.236, 18.005], [-0.917, 4.862, 18.005], [0.761, 2.488, 18.005], [-0.078, 9.016, 18.005], [1.6, 6.642, 18.005], [3.279, 4.268, 18.005], [-0.498, 6.939, 17.984], [1.181, 4.565, 17.984], [2.86, 2.191, 17.984], [-3.016, 5.159, 17.984], [-1.336, 2.785, 17.984], [0.342, 0.411, 17.984], [-3.016, 5.159, 20.112], [-1.337, 2.785, 20.112], [0.341, 0.411, 20.112], [-0.498, 6.939, 20.112], [1.18, 4.565, 20.112], [2.859, 2.191, 20.112], [-0.917, 4.862, 20.11], [0.761, 2.489, 20.112], [-2.596, 7.235, 20.109], [1.601, 6.642, 20.111], [3.279, 4.269, 20.109], [-0.078, 9.016, 20.112], [1.6, 6.642, 22.219], [3.279, 4.268, 22.219], [-0.078, 9.016, 22.219], [-0.918, 4.862, 22.219], [0.761, 2.488, 22.219], [-2.596, 7.236, 22.219], [-1.337, 2.784, 22.237], [0.342, 0.411, 22.238], [-3.016, 5.159, 22.238], [1.181, 4.565, 22.238], [2.859, 2.191, 22.238], [-0.498, 6.939, 22.238]]}}, {"contact_face": "(100)", "contact_strains_percent": [3.0, -2.9], "area_angstrom2": 53.8, "formula": "C192F24N42Ti42", "electron_barrier_eV": 0.25, "hole_barrier_eV": 5.04, "interface_energy_J_per_m2": -3.3, "k_mesh": [6, 2, 1], "largest_force_eV_per_angstrom": 0.284, "relaxation_settled": true, "thickest_mixed_layer_angstrom": 0.0, "contact_atoms": 84, "contact_atoms_over_3.6_angstrom_from_the_semiconductors": 84, "structure_from_the_learned_potential": {"lattice_angstrom": [[2.518, 3.561, 0.0], [-10.071, 7.121, 0.0], [-0.5, -0.582, 39.327]], "species": ["N", "N", "N", "N", "Ti", "N", "N", "Ti", "Ti", "Ti", "Ti", "Ti", "Ti", "Ti", "Ti", "Ti", "Ti", "Ti", "N", "N", "N", "N", "N", "N", "F", "F", "F", "F", "F", "F", "F", "F", "F", "F", "F", "F", "C", "C", "C", "C", "C", "C", "C", "C", "C", "C", "C", "C", "C", "C", "C", "C", "C", "C", "C", "C", "C", "C", "C", "C", "C", "C", "C", "C", "C", "C", "C", "C", "C", "C", "C", "C", "C", "C", "C", "C", "C", "C", "C", "C", "C", "C", "C", "C", "C", "C", "C", "C", "C", "C", "C", "C", "C", "C", "C", "C", "C", "C", "C", "C", "C", "C", "C", "C", "C", "C", "C", "C", "C", "C", "C", "C", "C", "C", "C", "C", "C", "C", "C", "C", "C", "C", "C", "C", "C", "C", "C", "C", "C", "C", "C", "C", "C", "C", "C", "C", "C", "C", "C", "C", "C", "C", "C", "C", "C", "C", "C", "C", "C", "C", "C", "C", "C", "C", "C", "C", "C", "C", "C", "C", "C", "C", "C", "C", "C", "C", "C", "C", "C", "C", "C", "C", "C", "C", "C", "C", "C", "C", "C", "C", "C", "C", "C", "C", "C", "C", "C", "C", "C", "C", "C", "C", "C", "C", "C", "C", "C", "C", "C", "C", "C", "C", "C", "C", "C", "C", "C", "C", "C", "C", "C", "C", "C", "C", "C", "C", "C", "C", "C", "C", "C", "C", "C", "C", "C", "C", "C", "C", "F", "F", "F", "F", "F", "F", "F", "F", "F", "F", "F", "F", "N", "N", "N", "N", "N", "N", "Ti", "Ti", "Ti", "Ti", "Ti", "Ti", "Ti", "Ti", "Ti", "Ti", "N", "Ti", "N", "N", "Ti", "N", "N", "N", "N", "N", "N", "N", "N", "N", "Ti", "Ti", "Ti", "Ti", "Ti", "Ti", "N", "N", "N", "N", "N", "N", "Ti", "Ti", "Ti", "Ti", "Ti", "Ti", "N", "N", "N", "N", "N", "N", "Ti", "Ti", "Ti", "Ti", "Ti", "Ti"], "cartesian_positions_angstrom": [[-4.399, 3.987, -15.406], [-1.458, 4.585, -15.4], [-4.822, 6.95, -15.398], [-1.039, 1.616, -15.39], [-3.142, 5.768, -15.444], [-7.758, 6.36, -15.387], [-8.175, 9.328, -15.386], [-2.716, 2.804, -15.441], [-6.085, 5.172, -15.438], [0.217, 3.396, -15.431], [-6.5, 8.14, -15.429], [-9.436, 7.548, -15.424], [-4.401, 3.984, -13.413], [-1.457, 4.595, -13.398], [-4.827, 6.935, -13.396], [-8.178, 9.327, -13.384], [-1.047, 1.616, -13.383], [-7.755, 6.355, -13.381], [-3.138, 5.769, -13.31], [-2.72, 2.808, -13.302], [-6.073, 5.17, -13.301], [0.22, 3.405, -13.29], [-6.496, 8.134, -13.288], [-9.432, 7.55, -13.286], [-5.068, 6.678, -10.69], [-1.233, 1.34, -10.68], [-1.236, 4.905, -10.686], [-7.588, 6.672, -10.678], [-2.505, 6.715, -10.654], [-3.763, 4.864, -10.64], [-7.556, 10.275, -10.617], [-8.816, 8.426, -10.618], [-2.481, 3.19, -10.599], [-6.316, 4.82, -10.596], [0.026, 3.201, -10.578], [-6.33, 8.38, -10.572], [-1.247, 5.376, -9.39], [-1.251, 1.808, -9.377], [-2.512, 6.209, -9.39], [-3.776, 5.377, -9.381], [-5.042, 6.209, -9.395], [-2.505, 2.646, -9.364], [-7.558, 6.201, -9.378], [-6.301, 5.369, -9.366], [-7.555, 9.763, -9.351], [0.008, 2.64, -9.348], [1.262, 1.807, -9.351], [-6.3, 8.932, -9.342], [-1.255, 4.438, -8.186], [1.259, 4.432, -8.174], [-5.035, 3.577, -8.181], [-3.776, 4.44, -8.184], [-2.514, 3.578, -8.17], [-5.038, 7.14, -8.185], [-0.001, 3.569, -8.161], [-0.001, 0.016, -8.162], [-7.555, 7.137, -8.177], [-3.777, 8.003, -8.172], [-8.81, 7.996, -8.165], [-6.295, 8.0, -8.163], [-2.511, 6.235, -6.92], [-1.258, 1.783, -6.913], [-2.515, 2.675, -6.914], [-1.258, 5.347, -6.922], [-3.774, 5.345, -6.921], [-7.555, 9.79, -6.904], [0.002, 2.669, -6.904], [-5.034, 6.229, -6.922], [-7.552, 6.229, -6.913], [-6.294, 5.341, -6.913], [1.259, 1.779, -6.908], [-6.294, 8.902, -6.91], [-1.255, 4.453, -5.664], [-0.001, 3.559, -5.655], [1.258, 4.447, -5.658], [-2.517, 3.563, -5.655], [-5.033, 3.562, -5.66], [-10.072, 7.122, -5.654], [-7.557, 7.122, -5.657], [-5.035, 7.121, -5.662], [-3.774, 4.453, -5.664], [-8.816, 8.009, -5.656], [-6.296, 8.011, -5.656], [-3.775, 8.011, -5.658], [-2.516, 2.676, -4.402], [0.001, 2.672, -4.402], [1.26, 1.778, -4.402], [-7.554, 9.794, -4.4], [-3.773, 5.342, -4.404], [-5.035, 6.23, -4.403], [-1.261, 1.782, -4.401], [-6.296, 8.901, -4.399], [-2.513, 6.233, -4.403], [-1.255, 5.343, -4.402], [-6.294, 5.339, -4.401], [-7.552, 6.232, -4.4], [-7.553, 7.121, -3.147], [-6.294, 8.011, -3.147], [-2.518, 7.121, -3.147], [-3.777, 4.451, -3.147], [-5.036, 7.121, -3.147], [-3.777, 8.011, -3.147], [-2.518, 3.561, -3.147], [-1.259, 4.451, -3.147], [-7.553, 10.682, -3.147], [-8.812, 8.011, -3.147], [0.0, 3.561, -3.147], [-1.259, 0.89, -3.147], [-6.294, 8.902, -1.888], [-7.553, 6.231, -1.888], [-3.777, 5.341, -1.888], [-2.518, 6.231, -1.888], [-6.294, 5.341, -1.888], [-5.036, 6.231, -1.888], [-1.259, 5.341, -1.888], [-2.518, 2.67, -1.888], [-8.812, 8.902, -1.888], [-7.553, 9.792, -1.888], [-1.259, 1.78, -1.888], [0.0, 2.67, -1.888], [-7.553, 7.121, -0.629], [-6.294, 8.011, -0.629], [-2.518, 7.121, -0.629], [-3.777, 4.451, -0.629], [-5.036, 7.121, -0.629], [-3.777, 8.011, -0.629], [-2.518, 3.561, -0.629], [-1.259, 4.451, -0.629], [-7.553, 10.682, -0.629], [-8.812, 8.011, -0.629], [0.0, 3.561, -0.629], [1.259, 4.451, -0.629], [-6.294, 8.902, 0.629], [-7.553, 6.231, 0.629], [-3.777, 5.341, 0.629], [-2.518, 6.231, 0.629], [-6.294, 5.341, 0.629], [-5.036, 6.231, 0.629], [-1.259, 5.341, 0.629], [-2.518, 2.67, 0.629], [-8.812, 8.902, 0.629], [-7.553, 9.792, 0.629], [-1.259, 1.78, 0.629], [0.0, 2.67, 0.629], [-7.553, 7.121, 1.888], [-6.294, 8.011, 1.888], [-2.518, 7.121, 1.888], [-3.777, 4.451, 1.888], [-5.036, 7.121, 1.888], [-3.777, 8.011, 1.888], [-2.518, 3.561, 1.888], [-1.259, 4.451, 1.888], [-7.553, 10.682, 1.888], [-8.812, 8.011, 1.888], [0.0, 3.561, 1.888], [1.259, 4.451, 1.888], [-6.294, 8.902, 3.147], [-7.553, 6.231, 3.147], [-3.777, 5.341, 3.147], [-2.518, 6.231, 3.147], [-6.294, 5.341, 3.147], [-5.036, 6.231, 3.147], [-1.259, 5.341, 3.147], [-2.518, 2.67, 3.147], [-8.812, 8.902, 3.147], [-7.553, 9.792, 3.147], [-1.259, 1.78, 3.147], [0.0, 2.67, 3.147], [-3.775, 4.453, 4.4], [0.0, 0.0, 4.403], [-5.035, 3.56, 4.402], [-2.518, 3.56, 4.395], [-6.291, 8.01, 4.406], [-7.552, 7.119, 4.407], [-8.812, 8.01, 4.398], [1.259, 4.452, 4.4], [-1.26, 4.45, 4.4], [-3.775, 8.014, 4.404], [-5.031, 7.12, 4.404], [0.001, 3.561, 4.4], [-3.775, 5.338, 5.657], [-7.554, 9.789, 5.658], [-2.518, 2.669, 5.651], [-7.556, 6.23, 5.665], [-2.516, 6.229, 5.657], [-1.259, 5.342, 5.654], [-6.298, 8.901, 5.668], [-6.293, 5.344, 5.662], [-1.255, 1.782, 5.658], [0.004, 2.67, 5.655], [-5.033, 6.229, 5.662], [-8.81, 8.898, 5.66], [-1.257, 4.452, 6.907], [2.516, 3.559, 6.913], [-3.778, 4.444, 6.905], [-2.514, 3.561, 6.908], [0.0, 3.563, 6.906], [-3.777, 8.012, 6.919], [-5.036, 7.12, 6.924], [-6.295, 8.007, 6.926], [1.261, 4.449, 6.913], [-5.039, 3.557, 6.916], [-7.552, 7.12, 6.924], [-8.812, 8.004, 6.92], [-1.258, 5.354, 8.167], [-7.563, 9.778, 8.168], [-0.005, 2.664, 8.16], [-2.517, 2.654, 8.167], [-3.777, 5.34, 8.165], [-6.297, 8.918, 8.188], [-6.295, 5.347, 8.183], [-5.034, 6.207, 8.188], [-1.262, 1.801, 8.174], [-2.518, 6.203, 8.178], [-7.554, 6.213, 8.183], [1.248, 1.793, 8.186], [-1.265, 4.424, 9.354], [-3.776, 4.407, 9.346], [-0.018, 0.024, 9.364], [-0.009, 3.592, 9.343], [-2.516, 3.584, 9.357], [1.246, 4.425, 9.375], [-3.771, 7.974, 9.376], [-7.558, 7.148, 9.384], [-6.296, 7.982, 9.392], [-5.033, 3.574, 9.383], [-8.826, 7.974, 9.388], [-5.035, 7.144, 9.394], [-3.752, 4.966, 10.575], [-7.595, 10.153, 10.598], [-0.024, 3.039, 10.576], [-1.253, 4.937, 10.618], [-2.501, 3.075, 10.628], [-6.274, 4.957, 10.61], [-7.553, 6.636, 10.646], [-6.296, 8.492, 10.656], [-1.28, 1.329, 10.677], [-2.491, 6.668, 10.688], [-8.846, 8.439, 10.69], [-5.014, 6.666, 10.689], [-0.284, 2.803, 13.283], [-3.638, 5.194, 13.282], [-0.701, 5.779, 13.281], [-7.415, 10.52, 13.296], [-4.061, 8.159, 13.296], [-6.997, 7.56, 13.305], [-2.385, 6.969, 13.376], [0.976, 4.584, 13.379], [-1.965, 3.994, 13.38], [-5.314, 6.385, 13.392], [-8.684, 8.727, 13.393], [-5.742, 9.335, 13.409], [-0.707, 5.776, 15.42], [-3.643, 5.185, 15.425], [-0.288, 2.808, 15.426], [-4.058, 8.153, 15.434], [-1.964, 3.996, 15.38], [-7.427, 10.521, 15.436], [-2.381, 6.965, 15.383], [0.972, 4.588, 15.384], [-7.002, 7.556, 15.44], [-5.317, 6.374, 15.393], [-8.681, 8.74, 15.394], [-5.741, 9.337, 15.4], [-0.704, 5.778, 17.549], [-0.286, 2.81, 17.554], [-4.06, 8.152, 17.557], [-3.64, 5.185, 17.551], [-7.42, 10.525, 17.56], [-6.999, 7.558, 17.562], [-2.383, 6.966, 17.505], [-1.965, 3.998, 17.504], [-5.742, 9.339, 17.516], [-5.321, 6.372, 17.511], [0.971, 4.591, 17.507], [-8.681, 8.745, 17.513], [-1.962, 3.998, 19.656], [0.975, 4.592, 19.661], [-5.319, 6.372, 19.661], [-2.381, 6.965, 19.656], [-8.677, 8.746, 19.665], [-5.74, 9.339, 19.666], [-3.642, 5.185, 19.658], [-0.704, 5.779, 19.658], [-7.001, 7.559, 19.666], [-4.062, 8.153, 19.662], [-0.286, 2.812, 19.662], [-7.42, 10.526, 19.666], [-0.702, 5.78, 21.763], [-0.283, 2.813, 21.769], [-4.061, 8.153, 21.766], [-3.64, 5.186, 21.761], [-7.418, 10.527, 21.773], [-6.999, 7.56, 21.772], [-2.384, 6.967, 21.808], [-1.963, 4.0, 21.811], [-5.742, 9.34, 21.819], [-5.322, 6.374, 21.814], [0.974, 4.594, 21.817], [-8.678, 8.748, 21.82]]}, "structure_relaxed_in_r2scan": {"lattice_angstrom": [[2.518, 3.561, 0.0], [-10.071, 7.121, 0.0], [-0.498, -0.58, 40.113]], "species": ["N", "N", "N", "N", "Ti", "N", "N", "Ti", "Ti", "Ti", "Ti", "Ti", "Ti", "Ti", "Ti", "Ti", "Ti", "Ti", "N", "N", "N", "N", "N", "N", "F", "F", "F", "F", "F", "F", "F", "F", "F", "F", "F", "F", "C", "C", "C", "C", "C", "C", "C", "C", "C", "C", "C", "C", "C", "C", "C", "C", "C", "C", "C", "C", "C", "C", "C", "C", "C", "C", "C", "C", "C", "C", "C", "C", "C", "C", "C", "C", "C", "C", "C", "C", "C", "C", "C", "C", "C", "C", "C", "C", "C", "C", "C", "C", "C", "C", "C", "C", "C", "C", "C", "C", "C", "C", "C", "C", "C", "C", "C", "C", "C", "C", "C", "C", "C", "C", "C", "C", "C", "C", "C", "C", "C", "C", "C", "C", "C", "C", "C", "C", "C", "C", "C", "C", "C", "C", "C", "C", "C", "C", "C", "C", "C", "C", "C", "C", "C", "C", "C", "C", "C", "C", "C", "C", "C", "C", "C", "C", "C", "C", "C", "C", "C", "C", "C", "C", "C", "C", "C", "C", "C", "C", "C", "C", "C", "C", "C", "C", "C", "C", "C", "C", "C", "C", "C", "C", "C", "C", "C", "C", "C", "C", "C", "C", "C", "C", "C", "C", "C", "C", "C", "C", "C", "C", "C", "C", "C", "C", "C", "C", "C", "C", "C", "C", "C", "C", "C", "C", "C", "C", "C", "C", "C", "C", "C", "C", "C", "C", "C", "C", "C", "C", "C", "C", "F", "F", "F", "F", "F", "F", "F", "F", "F", "F", "F", "F", "N", "N", "N", "N", "N", "N", "Ti", "Ti", "Ti", "Ti", "Ti", "Ti", "Ti", "Ti", "Ti", "Ti", "N", "Ti", "N", "N", "Ti", "N", "N", "N", "N", "N", "N", "N", "N", "N", "Ti", "Ti", "Ti", "Ti", "Ti", "Ti", "N", "N", "N", "N", "N", "N", "Ti", "Ti", "Ti", "Ti", "Ti", "Ti", "N", "N", "N", "N", "N", "N", "Ti", "Ti", "Ti", "Ti", "Ti", "Ti"], "cartesian_positions_angstrom": [[-4.408, 3.987, -15.881], [-1.47, 4.581, -15.88], [-4.828, 6.954, -15.88], [-1.05, 1.614, -15.878], [-3.148, 5.768, -15.902], [-7.765, 6.361, -15.878], [-8.184, 9.328, -15.878], [-2.728, 2.801, -15.901], [-6.087, 5.174, -15.901], [0.209, 3.394, -15.899], [-6.506, 8.141, -15.899], [-9.443, 7.548, -15.899], [-4.407, 3.988, -13.882], [-1.47, 4.582, -13.88], [-4.826, 6.954, -13.88], [-8.184, 9.329, -13.877], [-1.05, 1.616, -13.877], [-7.764, 6.36, -13.877], [-3.149, 5.768, -13.736], [-2.729, 2.802, -13.734], [-6.086, 5.172, -13.734], [0.208, 3.395, -13.731], [-6.506, 8.14, -13.731], [-9.443, 7.548, -13.73], [-5.047, 6.704, -10.632], [-1.27, 1.301, -10.629], [-1.262, 4.87, -10.632], [-7.555, 6.709, -10.63], [-2.517, 6.713, -10.632], [-3.769, 4.872, -10.625], [-7.549, 10.268, -10.624], [-8.82, 8.413, -10.625], [-2.507, 3.156, -10.623], [-6.293, 4.855, -10.623], [0.015, 3.155, -10.622], [-6.304, 8.414, -10.618], [-1.259, 5.374, -9.381], [-1.259, 1.809, -9.38], [-2.518, 6.21, -9.384], [-3.775, 5.374, -9.378], [-5.037, 6.204, -9.381], [-2.516, 2.646, -9.379], [-7.555, 6.2, -9.38], [-6.295, 5.367, -9.38], [-7.553, 9.76, -9.376], [0.002, 2.64, -9.38], [1.259, 1.804, -9.379], [-6.296, 8.926, -9.375], [-1.258, 4.439, -8.185], [1.261, 4.437, -8.183], [-5.036, 3.576, -8.181], [-3.778, 4.44, -8.182], [-2.519, 3.578, -8.182], [-5.036, 7.133, -8.18], [0.001, 3.573, -8.184], [-0.001, 0.011, -8.182], [-7.553, 7.13, -8.182], [-3.778, 7.998, -8.18], [-8.811, 7.996, -8.182], [-6.294, 7.996, -8.179], [-2.516, 6.232, -6.923], [-1.26, 1.783, -6.925], [-2.517, 2.672, -6.925], [-1.259, 5.344, -6.926], [-3.776, 5.344, -6.922], [-7.553, 9.788, -6.923], [0.0, 2.669, -6.924], [-5.035, 6.228, -6.921], [-7.553, 6.228, -6.92], [-6.294, 5.341, -6.92], [1.258, 1.779, -6.923], [-6.294, 8.901, -6.922], [-1.26, 4.452, -5.667], [-0.002, 3.561, -5.666], [1.257, 4.451, -5.667], [-2.519, 3.562, -5.665], [-5.033, 3.561, -5.664], [-10.073, 7.121, -5.667], [-7.553, 7.122, -5.663], [-5.034, 7.121, -5.663], [-3.776, 4.452, -5.665], [-8.813, 8.01, -5.664], [-6.292, 8.01, -5.664], [-3.775, 8.009, -5.662], [-2.519, 2.672, -4.407], [-0.002, 2.671, -4.407], [1.258, 1.782, -4.407], [-7.552, 9.792, -4.406], [-3.776, 5.341, -4.405], [-5.034, 6.229, -4.405], [-1.262, 1.781, -4.406], [-6.295, 8.901, -4.406], [-2.519, 6.231, -4.406], [-1.26, 5.342, -4.405], [-6.293, 5.342, -4.406], [-7.553, 6.229, -4.405], [-7.553, 7.121, -3.147], [-6.294, 8.011, -3.147], [-2.518, 7.121, -3.147], [-3.777, 4.451, -3.147], [-5.036, 7.121, -3.147], [-3.777, 8.011, -3.147], [-2.518, 3.561, -3.147], [-1.259, 4.451, -3.147], [-7.553, 10.682, -3.147], [-8.812, 8.011, -3.147], [0.0, 3.561, -3.147], [-1.259, 0.89, -3.147], [-6.294, 8.902, -1.888], [-7.553, 6.231, -1.888], [-3.777, 5.341, -1.888], [-2.518, 6.231, -1.888], [-6.294, 5.341, -1.888], [-5.036, 6.231, -1.888], [-1.259, 5.341, -1.888], [-2.518, 2.67, -1.888], [-8.812, 8.902, -1.888], [-7.553, 9.792, -1.888], [-1.259, 1.78, -1.888], [0.0, 2.67, -1.888], [-7.553, 7.121, -0.629], [-6.294, 8.011, -0.629], [-2.518, 7.121, -0.629], [-3.777, 4.451, -0.629], [-5.036, 7.121, -0.629], [-3.777, 8.011, -0.629], [-2.518, 3.561, -0.629], [-1.259, 4.451, -0.629], [-7.553, 10.682, -0.629], [-8.812, 8.011, -0.629], [0.0, 3.561, -0.629], [1.259, 4.451, -0.629], [-6.294, 8.902, 0.629], [-7.553, 6.231, 0.629], [-3.777, 5.341, 0.629], [-2.518, 6.231, 0.629], [-6.294, 5.341, 0.629], [-5.036, 6.231, 0.629], [-1.259, 5.341, 0.629], [-2.518, 2.67, 0.629], [-8.812, 8.902, 0.629], [-7.553, 9.792, 0.629], [-1.259, 1.78, 0.629], [0.0, 2.67, 0.629], [-7.553, 7.121, 1.888], [-6.294, 8.011, 1.888], [-2.518, 7.121, 1.888], [-3.777, 4.451, 1.888], [-5.036, 7.121, 1.888], [-3.777, 8.011, 1.888], [-2.518, 3.561, 1.888], [-1.259, 4.451, 1.888], [-7.553, 10.682, 1.888], [-8.812, 8.011, 1.888], [0.0, 3.561, 1.888], [1.259, 4.451, 1.888], [-6.294, 8.902, 3.147], [-7.553, 6.231, 3.147], [-3.777, 5.341, 3.147], [-2.518, 6.231, 3.147], [-6.294, 5.341, 3.147], [-5.036, 6.231, 3.147], [-1.259, 5.341, 3.147], [-2.518, 2.67, 3.147], [-8.812, 8.902, 3.147], [-7.553, 9.792, 3.147], [-1.259, 1.78, 3.147], [0.0, 2.67, 3.147], [-3.776, 4.45, 4.406], [0.0, -0.0, 4.407], [-5.036, 3.562, 4.407], [-2.517, 3.561, 4.406], [-6.294, 8.01, 4.406], [-7.552, 7.121, 4.408], [-8.812, 8.009, 4.405], [1.26, 4.451, 4.407], [-1.258, 4.45, 4.406], [-3.778, 8.011, 4.407], [-5.036, 7.121, 4.408], [0.001, 3.562, 4.407], [-3.777, 5.34, 5.666], [-7.553, 9.79, 5.665], [-2.518, 2.67, 5.666], [-7.555, 6.229, 5.665], [-2.518, 6.23, 5.666], [-1.258, 5.341, 5.666], [-6.296, 8.9, 5.665], [-6.295, 5.342, 5.665], [-1.258, 1.781, 5.667], [0.002, 2.67, 5.664], [-5.036, 6.23, 5.668], [-8.811, 8.9, 5.665], [-1.258, 4.449, 6.923], [2.519, 3.561, 6.923], [-3.777, 4.445, 6.92], [-2.516, 3.561, 6.924], [0.0, 3.561, 6.922], [-3.778, 8.009, 6.923], [-5.038, 7.122, 6.927], [-6.295, 8.01, 6.925], [1.259, 4.448, 6.924], [-5.037, 3.559, 6.927], [-7.553, 7.121, 6.924], [-8.811, 8.009, 6.925], [-1.258, 5.353, 8.182], [-7.554, 9.779, 8.183], [0.001, 2.657, 8.182], [-2.516, 2.655, 8.183], [-3.778, 5.35, 8.178], [-6.295, 8.914, 8.187], [-6.296, 5.351, 8.184], [-5.036, 6.214, 8.187], [-1.257, 1.794, 8.184], [-2.518, 6.212, 8.187], [-7.554, 6.217, 8.186], [1.259, 1.792, 8.187], [-1.258, 4.421, 9.376], [-3.776, 4.42, 9.372], [0.0, 0.025, 9.382], [0.0, 3.588, 9.376], [-2.517, 3.59, 9.377], [1.259, 4.42, 9.381], [-3.776, 7.982, 9.381], [-7.552, 7.147, 9.387], [-6.295, 7.983, 9.386], [-5.035, 3.586, 9.386], [-8.812, 7.98, 9.386], [-5.036, 7.148, 9.387], [-3.765, 4.952, 10.604], [-7.553, 10.183, 10.619], [-0.002, 3.064, 10.614], [-1.249, 4.934, 10.622], [-2.526, 3.089, 10.628], [-6.288, 4.953, 10.615], [-7.548, 6.641, 10.637], [-6.304, 8.494, 10.633], [-1.258, 1.349, 10.642], [-2.523, 6.655, 10.649], [-8.818, 8.475, 10.647], [-5.034, 6.655, 10.649], [-0.29, 2.812, 13.613], [-3.646, 5.19, 13.612], [-0.709, 5.782, 13.61], [-7.423, 10.527, 13.617], [-4.067, 8.158, 13.616], [-7.004, 7.562, 13.618], [-2.388, 6.97, 13.75], [0.97, 4.594, 13.751], [-1.968, 4.002, 13.75], [-5.325, 6.379, 13.755], [-8.682, 8.746, 13.755], [-5.744, 9.342, 13.759], [-0.709, 5.782, 15.77], [-3.645, 5.189, 15.771], [-0.29, 2.814, 15.771], [-4.064, 8.156, 15.774], [-1.968, 4.002, 15.75], [-7.424, 10.529, 15.774], [-2.387, 6.969, 15.75], [0.969, 4.595, 15.751], [-7.003, 7.562, 15.776], [-5.324, 6.376, 15.753], [-8.683, 8.748, 15.753], [-5.745, 9.342, 15.755], [-0.709, 5.782, 17.878], [-0.29, 2.814, 17.879], [-4.066, 8.156, 17.88], [-3.646, 5.189, 17.879], [-7.423, 10.529, 17.881], [-7.003, 7.562, 17.882], [-2.387, 6.969, 17.882], [-1.968, 4.002, 17.882], [-5.744, 9.343, 17.884], [-5.324, 6.375, 17.883], [0.969, 4.595, 17.882], [-8.682, 8.749, 17.884], [-1.968, 4.002, 19.99], [0.969, 4.595, 19.991], [-5.325, 6.375, 19.991], [-2.388, 6.969, 19.99], [-8.682, 8.749, 19.992], [-5.745, 9.342, 19.992], [-3.646, 5.188, 19.99], [-0.709, 5.782, 19.99], [-7.003, 7.562, 19.992], [-4.066, 8.155, 19.991], [-0.289, 2.814, 19.991], [-7.423, 10.529, 19.992], [-0.709, 5.782, 22.103], [-0.289, 2.815, 22.105], [-4.066, 8.156, 22.104], [-3.646, 5.189, 22.103], [-7.423, 10.529, 22.106], [-7.004, 7.562, 22.105], [-2.387, 6.969, 22.097], [-1.968, 4.001, 22.097], [-5.745, 9.342, 22.099], [-5.325, 6.376, 22.098], [0.97, 4.595, 22.098], [-8.682, 8.749, 22.099]]}}], "notes_on_the_results": {"notes": ["the relaxation of cell 1 stopped before it had settled, so those values aren't a fully relaxed interface's", "at electron barriers under 0.36 eV the Fermi level is inside r²SCAN's own conduction band, whose electrons may hold the barrier up"]}, "run_times": ["structure search with the learned potential PET-MAD, 7 runs (122 to 300 atoms): 1,161 to 2,155 s each on 16 vCPUs (AMD EPYC, Intel Xeon).", "r²SCAN relaxation in our DFT code, 2 runs (288 to 300 atoms): 1,078 to 1,969 s each on 16 vCPUs (Intel Xeon).", "r²SCAN single point in our DFT code, 2 runs (288 to 300 atoms): 1,579 to 1,676 s each on 16 vCPUs (Intel Xeon)."]}